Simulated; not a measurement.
{"formula": "Sc2Au2Sn", "space_group": "P4/mbm", "property": "plasma frequency and Fermi velocity", "method": {"name": "r²SCAN", "program": "The DFT code and BoltzTraP2 26.3.1", "known_error": "In our tests on 28 metals, its plasma frequencies missed the measured ones by 13% in the median and were mostly too high, most of all in the magnets Fe and FeSn, at 1.7 and 2.6 times the measured."}, "notes": ["BoltzTraP2 interpolated the bands from 112 irreducible k-points. The sums over the Fermi surface are at 300 K, without spin–orbit coupling. The plasma frequency is Drude's, unscreened. All electrons are taken to have one mean free path λ, which isn't calculated. Correlations that make electrons heavier are left out.", "The remaining notes are on the crystal's structure and ground state.", "A real form can lie above another if it is made at high pressure or temperature. DFT can also misrank two forms, as r²SCAN puts rutile above anatase, and hcp Co above bcc."], "structure": {"cell": {"a": 7.608, "c": 3.516}, "sites": [["Sc", "4g", 0.1671, 0.6671, 0], ["Au", "4h", 0.3701, 0.8701, 0.5], ["Sn", "2b", 0, 0, 0.5]], "relaxed_in": "r²SCAN", "starting_structure": "a calculated one from the Materials Project"}, "values": {"plasma_frequency_eV": 4.09, "rms_fermi_velocity_1e5_m_per_s": 6.25, "resistivity_times_mean_free_path_1e-16_ohm_m2": 18.8, "lowest_plasma_frequency_eV": 2.71, "highest_plasma_frequency_eV": 5.96, "resistivity_times_mean_free_path_along_best_axis_1e-16_ohm_m2": 8.8, "resistivity_times_mean_free_path_along_worst_axis_1e-16_ohm_m2": 43.2}, "ground_state": {"method": "r²SCAN", "program": "dft", "energy_above_hull_meV_per_atom": 50, "magnetic_order": "none"}, "notes_on_the_results": {"notes": ["The plasma frequency is 2.71 eV in the ab plane and 5.96 along c, with a root mean square of 4.09.", "The resistivity times λ is 43.2 × 10⁻¹⁶ Ω m² in the ab plane and 8.80 along c, with a harmonic mean of 18.8.", "The remaining notes are on the crystal's structure and ground state.", "Another structure of this formula, one from the Materials Project in space group P4_2/mnm, lies 17 meV per atom below the crystal."]}, "run_times": {"this_property": ["r²SCAN single point with band energies (10 atoms, 275 k-points, bands at 48 k-points): 13 s on 4 vCPUs (AMD EPYC).", "r²SCAN single point with band energies, 2 runs (10 atoms, 275 k-points): 9 s (bands at 112 k-points) and 24 s (bands at 320 k-points) on 16 vCPUs.", "BoltzTraP2, band interpolation and Boltzmann transport, 2 runs (10 atoms, 7 bands): 3 s (112 irreducible k-points) and 4 s (48 irreducible k-points) on 4 vCPUs (AMD EPYC).", "Together these used 10 vCPU-minutes."]}}